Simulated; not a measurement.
{"series": "dissociative adsorption, as the site changes (reaction: BCl₃(g) → BCl₂* + Cl*; crystal: Si; face: (001)-2×1; cover of the other sites: H; site's atoms: Ge and Ge)", "what_changes": "the site", "about": "These values are gathered from the members' own records, and the series may have further members that aren't given here. A pair of members is compared in the methods that have both. The methods disagree on it if two put it in opposite orders, each by more than any stated margin, and it's otherwise too close to tell if one is within that margin. Signs are counted likewise. A percentage is null where the mean size is within the margin. Agreement between methods doesn't show that they're right.", "quantities": [{"quantity": "the largest rise on the whole way from the reactants to the products, any desorption included, in eV", "methods_and_checks": ["Plane-wave PAW DFT on slabs in the DFT code, with no zero-point terms. A learned potential proposed the structures, r²SCAN+rVV10 converged them, and any other method is a single point on those. This sort of step missed our check against measurements. Against 3 measured activation energies of hydrides' and HCl's sticking on Si(001) and Ge(001), with zero-point terms added and the lowest of our mechanisms for each, r²SCAN+rVV10 was off by 0.33 eV on average (98% of their mean size), and too low in each. On the same structures the error was 0.26 eV (77%) in HSE06-D3(BJ), 0.21 eV (62%) in rev-vdW-DF2, 0.19 eV (57%) in RPBE. An apparent activation energy of sticking is only a rough measure of the saddle's energy from the gas. RPBE has no dispersion term, so can put a state that dispersion binds, as it does a large adsorbed molecule, far too high. The methods' agreement is therefore also counted without it."], "members": [{"member": "at neighbouring atoms of two dimers in one row (bare Ge and bare Ge)", "note": "No saddle was found.", "r²SCAN+rVV10": 0.0}, {"member": "at the two atoms of one dimer (bare Ge and bare Ge)", "note": "No saddle was found.", "r²SCAN+rVV10": 0.0}]}, {"quantity": "the reaction energy, in eV", "methods_and_checks": ["Plane-wave PAW DFT on slabs in the DFT code, with no zero-point terms. A learned potential proposed the structures, r²SCAN+rVV10 converged them, and any other method is a single point on those. This sort of step missed our check against measurements. Against 3 measured activation energies of hydrides' and HCl's sticking on Si(001) and Ge(001), with zero-point terms added and the lowest of our mechanisms for each, r²SCAN+rVV10 was off by 0.33 eV on average (98% of their mean size), and too low in each. On the same structures the error was 0.26 eV (77%) in HSE06-D3(BJ), 0.21 eV (62%) in rev-vdW-DF2, 0.19 eV (57%) in RPBE. An apparent activation energy of sticking is only a rough measure of the saddle's energy from the gas. RPBE has no dispersion term, so can put a state that dispersion binds, as it does a large adsorbed molecule, far too high. The methods' agreement is therefore also counted without it."], "members": [{"member": "at neighbouring atoms of two dimers in one row (bare Ge and bare Ge)", "r²SCAN+rVV10": -1.82, "HSE06-D3(BJ)": -1.99, "rev-vdW-DF2": -1.72, "RPBE": -1.08}, {"member": "at the two atoms of one dimer (bare Ge and bare Ge)", "r²SCAN+rVV10": -1.69, "HSE06-D3(BJ)": -1.81, "rev-vdW-DF2": -1.42, "RPBE": -0.79, "ωB97M-V": -1.83}], "agreement": {"margin": 0.03, "all methods but RPBE": {"on_each_member's_sign": {"agree": 2, "disagree": 0}, "on_each_pair's_order": {"agree": 1, "disagree": 0}}, "all methods": {"on_each_member's_sign": {"agree": 2, "disagree": 0}, "on_each_pair's_order": {"agree": 1, "disagree": 0}}, "HSE06-D3(BJ) against r²SCAN+rVV10": {"on_each_member's_sign": {"agree": 2, "disagree": 0}, "on_each_pair's_order": {"agree": 1, "disagree": 0}, "mean_difference": -0.145, "mean_absolute_difference_as_percent_of_the_mean_size": 8.3, "mean_absolute_difference_in_changes_between_members_as_percent_of_their_mean_size": 38.5}, "rev-vdW-DF2 against r²SCAN+rVV10": {"on_each_member's_sign": {"agree": 2, "disagree": 0}, "on_each_pair's_order": {"agree": 1, "disagree": 0}, "mean_difference": 0.185, "mean_absolute_difference_as_percent_of_the_mean_size": 10.5, "mean_absolute_difference_in_changes_between_members_as_percent_of_their_mean_size": 130.8}, "RPBE against r²SCAN+rVV10": {"on_each_member's_sign": {"agree": 2, "disagree": 0}, "on_each_pair's_order": {"agree": 1, "disagree": 0}, "mean_difference": 0.82, "mean_absolute_difference_as_percent_of_the_mean_size": 46.7, "mean_absolute_difference_in_changes_between_members_as_percent_of_their_mean_size": 123.1}}}]}